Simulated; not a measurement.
{"material": "amorphous SiO₂/largely crystalline HfO₂ with an oxide layer of Sr, at 3.6×10¹⁴ cations/cm²", "family": "thinner and thicker dipole layers between amorphous silica and largely crystalline hafnia", "design": {"dopant": "Sr", "codopant": null, "share": 50, "cations": 4}, "added_cations_1e14_per_cm2": {"Sr": 3.63}, "method": "Learned potentials made this structure. NEP89 quenched the two films, and PET-MAD relaxed them, and then, with every mass set to 25 u, melted the middle of the stack at 5000 K, held it at 3200 K for 4.5 ps, cooled it to 1400 K in 9 ps and then to 100 K, and relaxed it. r²SCAN at 500 eV (PAW, Γ point, dipole correction) then relaxed it for up to 12 steps, towards 0.12 eV/Å. Atoms tagged 0 stayed where the potentials put them, and those tagged 2 moved as one body. The undoped stacks' and crystalline oxides' values were calculated beforehand in the DFT code, with the same PAW files. A threshold shift is the vacuum step of a blank, which is the same stack with a layer of HfO₂, less this stack's. The blank's layer has as many cations as this one. What HSE06 adds to the blank is taken from a blank with eight. No cell was tested for whether bonds still join the silica to the hafnia.", "check_against_measurements": "At this dose the method failed its check. With La, Al and Y, mean shifts from the blank were 0.165 V off, where predicting no shift gives 0.166, though the three came out in the measured order. From the stack with no layer, which wasn't the check's zero, they were 0.05 V off. The measured values were interpolated or scaled from other doses, and the other elements and quantities are unchecked at this one. Measured with Sr alone, in other stacks: the most negative of five caps of unknown dose (Kirsch et al., Applied Physics Letters, 2008), whose shifts were 0.25 to 0.6 V in size (Sivasubramani et al., VLSI Symposium 2007).", "limits": "There is no silicon channel, gate metal or fixed charge, and the layer was put at the interface by hand. The potentials have no explicit long-range electrostatics. PET-MAD's energies favour large dipoles more than r²SCAN's do, so it probably exaggerates differences between layers. The slab's free faces can set its gap. The melt's height is fixed by an assumed volume for each oxide, which the added thickness mostly repeats.", "note": "This is one small glass. Its step scatters from glass to glass by 0.6 to 1.2 V, depending on the layer, so only the mean of many is a prediction. A state's shares are as the DFT code divides it among the atoms, and another division would give other shares.", "zero_of_the_shifts": "The blank only adds HfO₂ to HfO₂, which should shift nothing, yet its vacuum step lies 0.21 ± 0.05 V from that of the stack with no layer, for an unknown cause. So the zero of these shifts is unsure by about that much, and those from the blank were mostly more negative than the measured ones.", "threshold_shift_of_all_cells_V": {"mean": -0.639, "standard_error": 0.076, "cells": 128, "mean_from_the_stack_with_no_layer": -0.425}, "r2SCAN": {"vacuum_step_hafnia_less_silica_eV": -1.118, "slab_gap_eV": 4.241, "highest_filled_state_shares": {"O": 0.94, "Si": 0.05, "Hf": 0.0, "Sr": 0.01}, "lowest_empty_state_shares": {"O": 0.43, "Si": 0.0, "Hf": 0.56, "Sr": 0.01}, "threshold_shift_V": 0.202, "largest_force_left_eV_per_angstrom": 0.102, "dopants": {"Sr": {"effective_coordination_number": 5.11, "oxygen_bond_angstrom": 2.516, "share_of_its_oxygens_on_Si": 0.33, "share_of_its_oxygens_on_Hf": 0.78}}, "Si_O_Si_bridges": 45, "oxygens_on_one_Si": 6, "O_O_bonds": 0}, "structure_from_the_learned_potentials": {"cell_angstrom": [10.5, 10.5, 28.0], "elements": "O Si O O O O O O Si Si O O O Si O O O Si O O Si O O O Si Si O Si Si Si Si O O O O O O Si Si O Si O Si O O O O O Si Si O O O Si O O O Si O O Si O Si O O Si Si O O O O O Hf O O O Hf O O O O O O O O O Hf O Hf O O O O O O O Hf O O O O O Hf O Hf O O O Hf O Hf Hf Hf O O O Hf O Hf Hf O O O Hf Hf O Hf O Hf O O Hf O O O Hf O Hf Hf Hf O Hf O O O Sr Sr O O Sr Sr O", "tags": "11000011000111110101000110110001100010001001010111000100100101010110100021211122221122221212212211122111121222221212111121122122212211111212211111111111", "positions_angstrom": [[9.52, 4.127, 12.234], [0.763, 1.162, 9.518], [7.84, 9.416, 5.89], [8.157, 5.403, 7.679], [1.144, 0.239, 6.137], [3.814, 4.537, 5.877], [5.992, 8.977, 10.849], [6.414, 0.808, 9.98], [5.002, 1.686, 6.412], [2.759, 5.348, 6.84], [5.724, 2.92, 5.666], [6.291, 2.088, 13.011], [3.965, 9.83, 9.496], [7.754, 1.665, 13.541], [7.621, 5.991, 11.824], [5.228, 7.101, 12.419], [7.448, 3.324, 9.188], [9.168, 5.532, 11.481], [1.737, 1.59, 8.259], [3.652, 9.4, 11.97], [8.158, 5.497, 6.052], [0.932, 2.723, 5.939], [3.029, 6.828, 6.258], [9.291, 5.151, 9.923], [0.362, 8.142, 11.561], [9.995, 9.21, 8.942], [9.802, 8.63, 10.407], [10.0, 2.579, 11.96], [6.322, 9.556, 6.456], [4.019, 7.942, 6.874], [8.679, 4.283, 8.73], [5.442, 5.753, 10.174], [10.276, 6.632, 11.892], [1.177, 5.092, 6.739], [6.14, 9.698, 8.074], [0.122, 8.522, 5.894], [8.693, 1.66, 12.188], [4.744, 5.787, 8.736], [5.435, 4.437, 6.121], [9.903, 0.354, 8.992], [5.976, 5.838, 11.713], [5.652, 0.36, 5.796], [0.051, 3.935, 6.517], [5.534, 4.545, 12.558], [9.838, 3.474, 7.911], [5.261, 2.946, 10.559], [8.956, 8.503, 7.93], [1.74, 0.255, 10.528], [2.777, 9.467, 10.562], [6.159, 2.3, 9.379], [4.578, 7.365, 8.311], [5.369, 8.294, 6.042], [9.338, 4.465, 5.563], [5.15, 8.721, 12.233], [8.583, 6.984, 5.652], [2.973, 9.179, 6.783], [0.209, 2.336, 10.513], [1.333, 9.26, 6.74], [5.412, 1.902, 7.958], [3.726, 2.515, 12.732], [9.041, 8.372, 6.308], [5.562, 9.353, 13.633], [1.845, 1.586, 6.639], [0.438, 9.068, 12.836], [5.596, 4.886, 7.683], [5.134, 2.967, 12.225], [5.627, 9.942, 9.582], [3.397, 1.702, 6.23], [1.836, 8.141, 10.733], [3.217, 5.222, 8.423], [0.969, 8.95, 8.297], [6.674, 5.241, 5.422], [6.518, 7.73, 22.151], [1.192, 2.454, 18.339], [10.474, 5.992, 22.525], [8.348, 2.716, 14.696], [6.414, 9.692, 15.394], [9.499, 0.947, 16.738], [2.416, 9.488, 22.572], [5.221, 9.479, 22.521], [2.734, 4.232, 20.748], [0.015, 4.243, 20.562], [1.876, 10.006, 15.326], [4.025, 9.537, 18.926], [2.416, 5.982, 22.566], [7.99, 0.733, 20.76], [6.516, 0.731, 22.148], [7.662, 9.484, 22.578], [2.86, 2.589, 17.221], [0.021, 0.735, 20.565], [4.822, 8.759, 16.438], [10.466, 2.495, 22.516], [2.74, 0.733, 20.757], [9.48, 3.841, 16.75], [5.271, 7.725, 20.563], [7.993, 7.738, 20.767], [2.877, 9.549, 16.876], [6.555, 2.314, 18.642], [7.819, 0.2, 14.232], [5.264, 4.229, 20.555], [2.41, 2.487, 22.567], [2.621, 7.594, 17.389], [5.447, 0.63, 18.403], [9.248, 9.53, 18.976], [10.414, 3.419, 14.889], [0.023, 7.749, 20.572], [10.019, 7.744, 17.013], [7.987, 4.239, 20.755], [3.854, 5.982, 21.038], [7.657, 2.484, 22.566], [9.105, 5.988, 21.051], [1.266, 4.236, 22.145], [10.405, 4.237, 18.483], [5.27, 0.726, 20.56], [3.998, 4.169, 16.894], [5.219, 5.975, 22.517], [5.007, 7.756, 18.345], [1.724, 3.143, 15.657], [0.812, 7.486, 18.428], [8.152, 8.079, 18.011], [5.215, 2.483, 22.514], [6.822, 4.1, 16.916], [0.041, 5.29, 14.751], [1.272, 7.738, 22.155], [1.267, 0.736, 22.15], [4.323, 5.935, 18.94], [3.856, 9.483, 21.044], [7.662, 5.98, 22.576], [9.1, 2.488, 21.042], [1.289, 9.689, 18.188], [10.472, 9.496, 22.536], [3.851, 2.483, 21.037], [6.554, 0.826, 16.592], [4.083, 2.54, 18.929], [6.56, 9.311, 18.469], [7.921, 2.375, 17.089], [6.69, 6.701, 17.91], [6.512, 4.232, 22.143], [10.45, 0.696, 18.435], [9.109, 9.488, 21.056], [2.741, 7.735, 20.76], [5.396, 4.181, 18.353], [9.172, 2.444, 18.914], [1.301, 5.519, 18.001], [9.37, 6.087, 18.922], [9.989, 9.503, 15.008], [8.136, 5.71, 15.724], [7.769, 8.388, 15.984], [3.867, 0.88, 16.966], [2.355, 0.722, 13.275], [2.333, 5.665, 15.751], [0.472, 2.296, 13.221]]}, "structure_after_r2SCAN": {"cell_angstrom": [10.5, 10.5, 28.0], "elements": "O Si O O O O O O Si Si O O O Si O O O Si O O Si O O O Si Si O Si Si Si Si O O O O O O Si Si O Si O Si O O O O O Si Si O O O Si O O O Si O O Si O Si O O Si Si O O O O O Hf O O O Hf O O O O O O O O O Hf O Hf O O O O O O O Hf O O O O O Hf O Hf O O O Hf O Hf Hf Hf O O O Hf O Hf Hf O O O Hf Hf O Hf O Hf O O Hf O O O Hf O Hf Hf Hf O Hf O O O Sr Sr O O Sr Sr O", "tags": "11000011000111110101000110110001100010001001010111000100100101010110100021211122221122221212212211122111121222221212111121122122212211111212211111111111", "positions_angstrom": [[9.686, 4.152, 12.256], [0.772, 1.149, 9.502], [7.84, 9.416, 5.89], [8.157, 5.403, 7.679], [1.144, 0.239, 6.137], [3.814, 4.537, 5.877], [6.006, 8.968, 10.784], [6.382, 0.834, 9.993], [5.002, 1.686, 6.412], [2.759, 5.348, 6.84], [5.724, 2.92, 5.666], [6.23, 2.123, 12.925], [3.96, 9.857, 9.457], [7.735, 1.777, 13.391], [7.684, 5.966, 11.836], [5.323, 7.142, 12.416], [7.448, 3.324, 9.188], [9.233, 5.528, 11.481], [1.737, 1.59, 8.259], [3.655, 9.35, 11.912], [8.158, 5.497, 6.052], [0.932, 2.723, 5.939], [3.029, 6.828, 6.258], [9.308, 5.112, 9.933], [0.427, 8.127, 11.509], [9.995, 9.21, 8.942], [9.823, 8.64, 10.41], [10.022, 2.567, 11.892], [6.322, 9.556, 6.456], [4.019, 7.942, 6.874], [8.679, 4.283, 8.73], [5.486, 5.793, 10.156], [10.343, 6.628, 11.826], [1.177, 5.092, 6.739], [6.14, 9.698, 8.074], [0.122, 8.522, 5.894], [8.612, 1.799, 11.991], [4.744, 5.787, 8.736], [5.435, 4.437, 6.121], [9.903, 0.354, 8.992], [6.031, 5.867, 11.691], [5.652, 0.36, 5.796], [0.051, 3.935, 6.517], [5.546, 4.591, 12.522], [9.838, 3.474, 7.911], [5.228, 3.012, 10.498], [8.956, 8.503, 7.93], [1.737, 0.221, 10.498], [2.784, 9.439, 10.51], [6.149, 2.319, 9.371], [4.578, 7.365, 8.311], [5.369, 8.294, 6.042], [9.338, 4.465, 5.563], [5.18, 8.75, 12.176], [8.583, 6.984, 5.652], [2.973, 9.179, 6.783], [0.263, 2.358, 10.464], [1.333, 9.26, 6.74], [5.412, 1.902, 7.958], [3.67, 2.638, 12.646], [9.041, 8.372, 6.308], [5.592, 9.481, 13.514], [1.845, 1.586, 6.639], [0.57, 9.045, 12.777], [5.596, 4.886, 7.683], [5.099, 3.038, 12.162], [5.618, 9.968, 9.561], [3.397, 1.702, 6.23], [1.868, 8.096, 10.638], [3.217, 5.222, 8.423], [0.969, 8.95, 8.297], [6.674, 5.241, 5.422], [6.576, 7.97, 21.899], [1.244, 2.687, 18.074], [10.533, 6.232, 22.272], [8.335, 2.855, 14.501], [6.466, 9.856, 15.26], [9.54, 1.166, 16.508], [2.474, 9.728, 22.319], [5.279, 9.72, 22.268], [2.793, 4.473, 20.495], [0.074, 4.484, 20.309], [1.865, 10.233, 15.189], [4.077, 9.782, 18.681], [2.475, 6.222, 22.313], [8.049, 0.974, 20.508], [6.575, 0.971, 21.895], [7.721, 9.724, 22.325], [2.914, 2.839, 16.952], [0.08, 0.975, 20.312], [4.838, 8.947, 16.215], [10.525, 2.735, 22.263], [2.799, 0.973, 20.504], [9.526, 4.048, 16.492], [5.33, 7.965, 20.31], [8.052, 7.978, 20.514], [2.913, 9.777, 16.701], [6.597, 2.566, 18.398], [7.865, 0.308, 14.047], [5.322, 4.47, 20.303], [2.469, 2.727, 22.314], [2.664, 7.816, 17.176], [5.477, 0.891, 18.158], [9.286, 9.769, 18.73], [10.423, 3.643, 14.656], [0.082, 7.989, 20.319], [10.07, 7.98, 16.799], [8.046, 4.479, 20.502], [3.913, 6.222, 20.786], [7.716, 2.724, 22.314], [9.164, 6.228, 20.798], [1.325, 4.476, 21.892], [10.462, 4.447, 18.23], [5.328, 0.966, 20.308], [4.063, 4.407, 16.624], [5.278, 6.216, 22.264], [5.041, 7.971, 18.108], [1.736, 3.416, 15.422], [0.863, 7.71, 18.207], [8.202, 8.274, 17.835], [5.274, 2.723, 22.261], [6.886, 4.343, 16.665], [0.042, 5.524, 14.538], [1.331, 7.978, 21.902], [1.326, 0.977, 21.897], [4.338, 6.162, 18.697], [3.915, 9.723, 20.791], [7.721, 6.221, 22.323], [9.159, 2.728, 20.789], [1.337, 9.91, 18.008], [10.531, 9.736, 22.283], [3.91, 2.724, 20.784], [6.58, 1.054, 16.36], [4.125, 2.786, 18.664], [6.603, 9.539, 18.18], [7.952, 2.6, 16.841], [6.716, 6.893, 17.726], [6.571, 4.472, 21.891], [10.504, 0.934, 18.193], [9.168, 9.728, 20.803], [2.8, 7.976, 20.507], [5.451, 4.444, 18.089], [9.224, 2.678, 18.666], [1.342, 5.736, 17.752], [9.412, 6.319, 18.672], [10.014, 9.712, 14.844], [8.21, 5.981, 15.52], [7.811, 8.54, 15.795], [3.898, 1.115, 16.712], [2.4, 0.774, 13.134], [2.357, 5.92, 15.512], [0.415, 2.178, 13.173]]}, "run_times": ["melt and quench of 2 cells with the learned potential PET-MAD, 64 runs (152 atoms): 2,214 to 6,472 s each on 4 vCPUs (AMD EPYC, Intel Xeon).", "r²SCAN relaxation, 128 runs (152 atoms): 79 to 532 s each on 16 vCPUs (AMD EPYC, Intel Xeon).", "HSE06 single point, 4 runs (152 atoms): 392 to 471 s each on 16 vCPUs (AMD EPYC)."]}